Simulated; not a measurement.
{"film": "amorphous In–Ga–Zn oxide (In:Ga:Zn = 2:3:1)", "defect": "one H in an oxygen vacancy", "method": "Plane-wave PAW DFT in VASP 6.6.1, with the potentials In_d, Ga_d_GW, Zn, O and H, at 450 eV, in a periodic amorphous cell of about 72 metal atoms, made self-consistent at the one k-point (¼, ¼, ¼). Each run begins with a rough one in PBEsol, which in a charged cell gives a BRMIX warning, as it starts from neutral atoms. Every run is a single point at a structure that r²SCAN relaxed in our DFT code, in a cell that a learned potential had quenched. A defect's structure is a minimum from a search about one site. It needn't be the lowest there, nor its charge the stable one. The cell has one defect for about 100 O, and a uniform background cancels any charge. Its O are matched to the perfect film's by the least movement, which also names any vacant site, and a distance from the defect is from the nearest of that site and its H. r²SCAN and LAK are meta-GGAs, and HSE06 is a screened hybrid. A shift is a core electron's binding energy, as XPS sees it, less its element's mean in the perfect cell. An initial-state shift has no hole, and is that of the depth of r²SCAN's 1s level, for the metals too. A shift with the hole comes from the cost in total energy of taking an electron from one atom's O 1s, In 3d, Ga 2p or Zn 2p shell and out of the cell, while the valence electrons relax, without spin, and the atoms and the other core electrons are held. That cost less the 1s level's depth is set against its mean over eight O, or two atoms of that metal, drawn at random from the perfect cell, and the difference is added to the initial-state shift. A defect's cell is aligned with the perfect one on the levels of the half of the atoms that lie furthest from the defect. The atoms described are any hydroxyl's O, the nearest metal to any H on metal and, where electrons are trapped, the nearby metal or pair of metals whose spheres gain most s electrons in r²SCAN. Beside an H, those must also match the metals that hold the electrons in our DFT code. If that leaves no O or no metal, the most changed one is added, which is that within 4 Å whose 1s level the defect moves most, up or down. In, Ga and Zn count as bonded to O within 2.65, 2.35 and 2.5 Å, and to H within 2.45, 2.2 and 2.25, and H to O within 1.3.", "film's_making": "The film is modelled by 8 cubic, periodic and stoichiometric cells of 174 atoms, with no surface and no hydrogen of their own. A learned potential cooled each from a melt, at 10 K/ps from 1,900 to 700 K, at no pressure. r²SCAN relaxed the cells to zero pressure, though a cube keeps a shear stress of about 1 GPa, and aged them: it put a vacancy (neutral, and +2) or a proton at each O, or a hydride beside each metal atom, relaxed, undid that and relaxed again, and kept any form that was over 0.04 eV lower with no O–O or metal–metal bond. A wider search can still find lower ones. A sputtered or ALD film isn't made so, and its structure may differ.", "known_errors": "An initial-state shift can have the wrong sign beside a defect: in our first 450 or so defects, r²SCAN's hole added 0.4 to 1.0 eV at a hydroxyl, and took 0.3 to 1.0 eV from a metal with trapped electrons, 0.2 ± 0.1 from a hydride's metal and 0.1 ± 0.2 from an O beside a vacancy. Beside a charged defect that was alone, with no free carriers, the shifts would be roughly 0.2 eV higher for each positive charge and lower for each negative one, which can be 100% of them, and that isn't added. The few drawn atoms leave the zero of the shifts with a hole unsure by about 0.04 eV, or 8% of a shift of 0.5 eV. In five defects' cells, a cutoff of 600 eV or four k-points moved r²SCAN's shifts by at most 0.01 eV, or 2% of their mean size. Between gases, such shifts were within about 5% of those of PySCF with all electrons, though each metal had only two or three gases. No larger cell was tried, and no second code has repeated a film.", "lab_check": "Against hydroxyls' measured O 1s shifts in eight crystalline hydroxides and oxyhydroxides, r²SCAN's were 14% (0.16 eV) off on average, mostly too small, which passes our bar of 25%. LAK's and HSE06's were 12% off. In amorphous InGaZnO₄, ZnGa₂O₄ and ZnAl₂O₄, seven separations of O 1s from a metal's line, less the same in that metal's own oxide, were 92% (0.23 eV) off in r²SCAN, which misses that bar, though the sources themselves scatter by 0.1 to 0.3 eV. The shifts of metal–metal bonds in GaSe and InSe had the right sign and were 33% too small, but are too few for a test. No shift at a vacancy or a hydride was checked.", "series": "XPS shifts: single H atoms in oxygen vacancies in amorphous In–Ga–Zn oxide (In:Ga:Zn = 2:3:1)", "cell": {"name": "cell 1, site 82", "atoms_with_no_defect": "In24 Ga36 Zn12 O102", "side_Å": 13.03, "film's_density_g/cm³": 5.81}, "charge": "+1", "hydrogen_is": "H on metal", "metals_about_the_vacant_site_in_the_perfect_film": "In2GaZn", "atoms_within_4_Å_of_the_defect_or_described_below,_by_their_numbers_in_this_cell,_xyz_in_Å": "the vacant site: 0.25 -0.07 -0.52; H 173: 0.00 0.00 0.00; Ga 30: 1.32 0.32 0.85; In 14: -1.75 -0.74 -0.28; O 101: 2.34 -0.05 -0.66; O 108: -1.16 -0.12 -2.25; Zn 63: 1.87 -1.75 -1.34; O 123: -1.67 -0.19 1.84; In 23: 0.09 1.51 -2.46; O 88: 1.29 2.03 1.44; O 90: 1.48 -0.93 2.24; O 102: -0.92 -2.66 -0.77; O 96: -1.16 2.51 -0.82; O 89: 1.55 2.72 -1.68; In 1: 0.47 3.44 0.09; O 83: 1.09 -2.57 -2.85; In 0: -0.52 -1.35 3.23; O 167: -3.52 0.39 -0.41; O 136: 1.05 0.61 -4.17; O 150: -0.56 -3.15 2.08; O 105: 2.31 -3.27 -0.21; In 5: -3.13 2.43 -0.14; Ga 49: -2.02 -0.84 -3.69; Ga 52: -1.73 -3.53 0.68", "atoms": [{"line": "O 1s of atom 101", "is": "the most changed O within 4 Å", "neighbours_(and_how_many_O_each_metal_has)": "Ga at 1.86 Å (3 O), Zn at 1.89 Å (3 O), In at 2.11 Å (5 O)", "from_the_defect_Å": 2.09, "in_the_perfect_film": "Ga at 1.84 Å (4 O), Zn at 2.02 Å (4 O), In at 2.04 Å (5 O)", "moved_from_there_Å": 0.55, "initial-state_shift_in_r²SCAN_eV": 0.34, "of_which_the_change_from_the_perfect_film_eV": 0.79, "shift_with_the_hole_eV": {"r²SCAN": 0.26, "LAK": 0.28, "HSE06": 0.27}}, {"line": "Ga 2p of atom 30", "is": "the nearest metal to an H on metal", "neighbours": "O at 1.81, 1.86 and 1.88 Å; H at 1.60 Å; nearest metal Zn at 3.06 Å", "from_the_defect_Å": 1.6, "in_the_perfect_film": "O at 1.80, 1.84, 1.86 and 1.90 Å; nearest metal Zn at 2.79 Å", "moved_from_there_Å": 0.16, "initial-state_shift_in_r²SCAN_eV": 0.31, "of_which_the_change_from_the_perfect_film_eV": 0.48, "shift_with_the_hole_eV": {"r²SCAN": 0.08, "LAK": 0.07, "HSE06": 0.09}}], "other_atoms_within_4_Å": {"columns": "the atom (and its neighbours), its distance from the defect in Å, its initial-state shift in r²SCAN, and the change in that from the perfect film, in eV", "rows": ["In 14 (5 O and 1 H, was 6 O) 1.92 0.59 0.43", "O 108 (In2Ga) 2.24 0.15 0.42", "Zn 63 (3 O, was 4 O) 2.48 0.83 0.55", "O 123 (In3Zn) 2.50 -0.10 0.11", "In 23 (5 O, was 6 O) 2.50 0.19 0.30", "O 88 (InGaZn) 2.80 0.08 0.06", "O 90 (InGa2) 2.84 0.70 0.16", "O 102 (InGa2) 2.86 0.03 0.07", "O 96 (In4) 2.88 -0.33 0.09", "O 89 (In3) 3.29 -0.62 0.12", "In 1 (6 O) 3.47 -0.34 0.05", "O 83 (InGaZn) 3.52 0.25 0.09", "In 0 (6 O, was 5 O) 3.54 0.06 0.10", "O 167 (In2Ga) 3.56 0.22 0.16", "O 136 (In2Ga) 3.80 0.01 -0.02", "O 150 (In2GaZn) 3.82 0.36 0.02", "O 105 (In2Zn2) 3.82 0.46 0.13", "In 5 (5 O) 3.97 0.29 0.09", "Ga 49 (4 O) 3.98 0.25 0.14", "Ga 52 (4 O) 3.99 -0.27 0.05"]}, "initial-state_shifts_in_r²SCAN_of_the_cell's_101_O": {"mean_change_from_the_perfect_film_of_the_13_within_4_Å_eV": 0.17, "greatest_eV": {"here": 1.22, "at_the_same_sites_in_the_perfect_film": 1.22}, "number_over_+0.8_eV": {"here": 4, "at_the_same_sites_in_the_perfect_film": 3}}, "rough_addition_to_the_shifts_beside_the_defect_if_it_were_alone,_with_no_background_or_free_carriers,_as_a_point_charge_in_the_film's_calculated_static_permittivity_eV": 0.2, "mean_seconds_for_one_hole_on_16_vCPUs,_with_the_last_two_starting_from_r²SCAN's_orbitals": {"the start in PBEsol": 214, "r²SCAN": 370, "LAK": 456, "HSE06": 2652}, "run_times": ["r²SCAN ground state, with core levels and field gradients, in VASP, 2 runs (174 atoms): 530 to 921 s each on 16 vCPUs (AMD EPYC).", "single points with a core hole in r²SCAN, then LAK, then HSE06, in VASP, 2 runs (174 atoms): 2,837 to 4,549 s each on 16 vCPUs (Intel Xeon).", "LAK ground state, with core levels and field gradients, in VASP (174 atoms): 596 s on 16 vCPUs (Intel Xeon).", "HSE06 ground state, with core levels and field gradients, in VASP (174 atoms): 4,710 s on 16 vCPUs (AMD EPYC)."]}